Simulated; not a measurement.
{"formula": "MgTi4", "space_group": "Immm", "property": "relaxed structure and formation energy", "method": {"name": "r²SCAN", "program": "dft", "known_error": "On alloys and other crystals with few anions or none in our tests, it missed measured formation enthalpies by 0.05 eV per atom and volumes by 1.5% on average. Its competing phases and elements may have used any of our builds. Put on one zero, their energies agreed within 0.13 meV per atom in nine of ten, but about one magnetic run in fifty ended in another state."}, "notes": ["A learned potential took the relaxation's first steps, and DFT finished it. No distortion of lower symmetry was looked for, except any that an order of spins or orbitals brings, so the crystal may be unstable against one.", "The hull is built from a list of measured and predicted phases of these elements, in the same method. Most of those were relaxed by a learned potential and then loosely by DFT, which in a few left the potential's cell as it was.", "In our tests the cohesive energies of 22 transition metals missed by 0.4 eV per atom on average, and a compound carries its elements' errors in proportion.", "The states at the Fermi level are averaged over about 0.1 eV.", "A label such as Ti1 counts that element's sites, in the structure's order.", "The formation energy is relative to hcp Mg and ω-Ti (lower in r²SCAN than its usual form).", "Our list of phases has no other structure of this formula, so none was compared.", "r²SCAN can give a metal moments that are too large, or that the real one lacks, and can choose the wrong order."], "structure": {"cell": {"a": 2.966, "b": 4.196, "c": 14.813}, "sites": [["Mg", "2a", 0, 0, 0], ["Ti", "4i", 0, 0, 0.2039], ["Ti", "4i", 0, 0, 0.3911]], "relaxed_in": "r²SCAN", "before_relaxation": {"source": "a calculated one from the Alexandria database", "space_group": "Immm", "cell": {"a": 2.945, "b": 4.138, "c": 14.85}, "sites": [["Mg", "2a", 0, 0, 0], ["Ti", "4i", 0, 0, 0.2049], ["Ti", "4i", 0, 0, 0.3916]]}}, "values": {"formation_energy_eV_per_atom": 0.095, "energy_above_hull_meV_per_atom": 95, "cohesive_energy_eV_per_atom": 3.99, "band_gap_eV": 0.0, "states_at_fermi_level_per_eV_per_atom": 0.76, "unenhanced_sommerfeld_coefficient_mJ_per_K2_per_mol_of_atoms": 1.8, "density_g_per_cm3": 3.89, "volume_Å3_per_atom": 18.44, "magnetic_order": "antiferromagnetic", "kind_of_order_is_decided_in_this_method": true, "net_moment_μB_per_formula_unit": 0.0, "dimensions_of_bonding": 3, "is_polar": false, "nearest_neighbours_Å": {"Ti–Ti": 2.77, "Mg–Mg": 2.97}, "neighbours": {"Mg": "2 Mg at 2.97 Å and 10 Ti (2 at 3.02 and 8 at 3.03 Å) [cuboctahedron]", "Ti1": "11 Ti at 2.77 to 2.97 Å and 1 Mg at 3.02 Å [cuboctahedron]", "Ti2": "8 Ti at 2.77 to 3.22 Å and 4 Mg at 3.03 Å [cuboctahedron]"}, "lowest_mixture_of_other_formulas": [{"formula": "Ti", "share_of_atoms": 0.8}, {"formula": "Mg", "share_of_atoms": 0.2}], "energy_above_that_mixture_meV_per_atom": 95}, "run_times": {"relaxation_and_ground_state": ["The learned potential PET-MAD, first guess at the structure, which DFT may not use (5 atoms): 9 s on 4 vCPUs (AMD EPYC).", "r²SCAN single point, 7 runs: from 9 s (5 atoms, 96 k-points, spin-polarised) to 35 s (5 atoms, 960 k-points, spin-polarised) on 4 vCPUs (Intel Xeon), summing to 2.4 min.", "r²SCAN single point, 8 runs (10 atoms, spin-polarised): from 6 s (240 k-points, light settings) to 32 s (480 k-points) on 16 vCPUs (Intel Xeon), summing to 1.9 min.", "r²SCAN relaxation, 2 runs (spin-polarised, 6 steps): 17 s (5 atoms, 405 k-points) and 21 s (10 atoms, 240 k-points) on 16 vCPUs (Intel Xeon).", "r²SCAN single point with band energies (10 atoms, 480 k-points, bands at 368 k-points, spin-polarised): 77 s on 16 vCPUs (Intel Xeon).", "Together these used 71 vCPU-minutes."]}}